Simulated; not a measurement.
{"formula": "La2SbP", "space_group": "R-3m", "property": "orbital make-up of the electronic states", "method": {"name": "r²SCAN+rVV10, with Löwdin's projections of the states", "program": "our DFT code", "known_error": "In our tests on 61 crystals, our DFT code and VASP agreed within 0.05 eV on a centre and 1 point on a share nine times in ten, but another choice of orbitals often changes a share by 10 to 60% of itself, and typically moves a centre by 0.1 eV, or by 0.3 for an early metal's d and 0.7 for a metal's p."}, "notes": ["Our DFT code projects the states on free atoms' orbitals, made orthogonal by Löwdin's method, and our own script averages over energy, so counts and shares are approximate.", "A shell's centre is the mean energy of the middle 80% of its filled states, over all its element's atoms, and its marks are the means around their 10% and 90% points. Its count includes its share of the bonds, so a formally empty shell has one too.", "Energies are from the Fermi level, and states are counted down to −12 eV, or −17 for La 5d, Sb 5s, Sb 5p and P 3p. A shell may have gaps between its marks, so its centre is a mean and needn't be a level. Weight in a distant band can pull a mark far out, and the centre too.", "Densities of states are of both spins, and are converged to about 5%, except beside narrow peaks and in dips. Those at the Fermi level are averaged over about 0.1 eV, so beside a steep edge they take in its tail.", "The rest of the states lies in shells that aren't named, such as most elements' outer s, or in no orbital, as between the atoms. Most metals' empty p shells aren't projected on, so their neighbours' counts and shares take in part of that weight.", "The d shell of La is wide enough to take in part of the neighbours' states, so its weight in the filled states and at the Fermi level can be too high.", "The f shell of La is empty in the free atom, so its count is mixed in from other states, and its weight in the filled states and at the Fermi level depends much on the projection.", "These states are calculated without spin–orbit coupling, which would split Sb 5p."], "structure": {"cell": {"a": 4.428, "c": 21.939}, "sites": [["La", "6c", 0, 0, 0.2433], ["Sb", "3a", 0, 0, 0], ["P", "3b", 0, 0, 0.5]], "relaxed_in": "r²SCAN+rVV10", "starting_structure": "a calculated one from the Alexandria database"}, "values": {"filled_shells": {"La 5d": {"electrons_per_atom": 1.9, "centre_eV": null, "lower_mark_eV": null, "upper_mark_eV": -0.8}, "La 4f": {"electrons_per_atom": 0.2, "centre_eV": -1.24, "lower_mark_eV": -4.1, "upper_mark_eV": -0.4}, "Sb 5s": {"electrons_per_atom": 1.5, "centre_eV": -8.27, "lower_mark_eV": -8.6, "upper_mark_eV": -8.0}, "Sb 5p": {"electrons_per_atom": 3.8, "centre_eV": -1.46, "lower_mark_eV": -3.1, "upper_mark_eV": -0.6}, "P 3p": {"electrons_per_atom": 4.0, "centre_eV": -1.92, "lower_mark_eV": -3.1, "upper_mark_eV": -1.1}}, "states_at_the_fermi_level_per_eV_per_atom": 0.082, "mean_states_per_eV_per_atom_in_ranges_from_the_fermi_level": {"−1.5 to 0 eV": 0.8, "−0.3 to 0 eV": 0.1, "0 to 0.3 eV": 0.082, "0 to 1.5 eV": 0.3}, "shares_at_the_fermi_level_percent": {"La 5d": 45, "Sb 5p": 30, "P 3p": 12, "La 4f": 10, "the rest": 2}, "states_at_the_fermi_level_per_eV_per_atom_of_its_element": {"La 5d": 0.073, "La 4f": 0.017, "Sb 5s": 0.0, "Sb 5p": 0.098, "P 3p": 0.04}}, "ground_state": {"method": "r²SCAN+rVV10", "program": "our DFT code", "energy_above_hull_meV_per_atom": 30, "magnetic_order": "none"}, "repeats": [{"of": "the analysis of the shells", "report": ["Where the record gives no value, any figure that this repeat has for it isn't a value either.", "Our own script projected VASP's r²SCAN+rVV10 states of our DFT code's structure on free atoms' orbitals, made orthogonal by Löwdin's method, so counts and shares are approximate.", "Filled states per atom, of the shells that this analysis covers, with their centre, and in brackets their mean energies around the 10% and the 90% mark: La 5d, 2.0 electrons at −2.26 eV (−7.99 to −0.83); La 4f, 0.2 electrons at −1.26 eV (−4.23 to −0.43); Sb 5s, 1.5 electrons at −8.27 eV (−8.59 to −7.95); Sb 5p, 3.8 electrons at −1.46 eV (−2.99 to −0.63); P 3p, 4.0 electrons at −1.92 eV (−3.05 to −1.06).", "Energies are from the Fermi level, and states are counted down to −12 eV, or −17 for La 5d, Sb 5s, Sb 5p and P 3p. A shell may have gaps between its marks, and a little weight in a distant band can pull either one far out. The d shell of La is wide enough to take in part of its neighbours' states, so its count can be too high. The f shell of La is empty in the free atom, so what is counted in it is mixed in from other states, and depends much on the projection."]}, {"of": "the analysis of the Fermi level", "report": ["Where the record gives no value, any figure that this repeat has for it isn't a value either.", "Our own script projected VASP's r²SCAN+rVV10 states of our DFT code's structure on free atoms' orbitals, made orthogonal by Löwdin's method, so counts and shares are approximate.", "States at the Fermi level, per eV and per atom of each element: La 5d 0.072, La 4f 0.018, Sb 5s 0.000, Sb 5p 0.097 and P 3p 0.039. So the states there are 44% La 5d, 11% La 4f, 30% Sb 5p, 12% P 3p and 3% in other orbitals. The d shell of La is wide enough to take in part of its neighbours' states, so its share can be too high. The f shell of La is empty in the free atom, so its share depends much on the projection.", "All the states, of both spins, per eV and atom: 0.081 at the Fermi level. Below it they average 0.101 over 0.3 eV and 0.797 over 1.5 eV, and above it 0.082 and 0.298.", "Within 1.5 eV of the Fermi level, and averaged over about 0.1 eV, that density is highest (1.61) at −1.40 eV, and stays above half of that from −2.38 to −0.63 eV, which reaches beyond those 1.5 eV. It is lowest (0.070) at +0.05 eV."]}], "notes_on_the_results": {"notes": ["Part of La 5d lies far down, among the s bands, which pull its lower mark down to −7.9 eV, and can pull its centre too, which comes out at −2.23 eV, so neither is given as a value.", "Within 1.5 eV of the Fermi level the density of states, per eV and atom and averaged over about 0.1 eV, is highest (1.61) at −1.40 eV. It stays above half of that from −2.38 to −0.63 eV, which reaches beyond those 1.5 eV. Within 1.5 eV of the Fermi level it is lowest (0.070) at +0.05 eV."]}, "run_times": {"this_property": ["Our DFT code, r²SCAN+rVV10 single point with density of states (4 atoms, 10×10×10 k-mesh, 17×17×17 k-mesh for the density of states): 13 s on 16 vCPUs (AMD EPYC)."]}}